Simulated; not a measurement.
{"formula": "NbPt12Zn3", "space_group": "P4/mmm", "property": "optical response and colour of a metal", "method": {"name": "r²SCAN", "program": "dft", "known_error": "In our tests on 21 metals, its reflectance near 633 nm missed the measured one by 4 percentage points in the median, but by 19 to 28 in copper, TiN and AuAl₂, and in an earlier test by 38 in VN."}, "notes": ["The spectrum is that of independent particles, without local fields or spin–orbit coupling. The free electrons' damping isn't calculated, but taken as 0.1 eV. The transitions between bands are smeared by 0.1 eV, and their lifetimes, which would smooth peaks and dips, are left out.", "A reflectance is a flat surface's at normal incidence, and the colour is that of its mirror reflection in daylight. They and ε are means over polarisations. The film is free-standing and has that mean ε, and the sunlight is AM1.5G. The sphere is far smaller than the wavelength, and a value for a range is a mean over photon energy.", "The lowest plasmon is taken as the first energy at which ε₁ rises through zero with an ε₂ under 2, or under 5 if that zero is sharp."], "values": {"unscreened_plasma_energy_of_free_electrons_eV": 4.15, "least_unscreened_plasma_energy_over_polarisations_eV": 3.27, "polarisation_of_plasmon_and_onset": "across c", "lowest_plasmon_eV": null, "interband_onset_eV": null, "reflectance_percent": {"450 nm": 60, "550 nm": 65, "633 nm": 66, "650 nm": 66}, "permittivity_at_633_nm": {"ε1": -4.9, "ε2": 38}, "interband_ε2": {"0.5 eV": 57, "0.75 eV": 51, "1 eV": 46, "1.25 eV": 35, "1.5 eV": 37, "2 eV": 37, "3 eV": 18, "5 eV": 6.2}, "plasmonic_quality_−ε1/ε2_at_633_nm": 0.13, "colour_CIELAB": {"L*": 85, "a*": -1, "b*": 4, "C*": 4}, "sunlight_absorbed_by_an_opaque_piece_percent": 36, "daylight_through_a_10_nm_film_percent": 13, "width_of_hyperbolic_range_eV": 0.0, "absorption_of_a_small_sphere_in_water_um2_per_um3": {"400 to 700 nm": 11, "700 to 1350 nm": 3.5}, "mean_interband_ε2_from_800_to_2500_nm": 44}, "structure": {"cell": {"a": 3.922, "c": 15.591}, "sites": [["Nb", "1a", 0, 0, 0], ["Pt", "1c", 0.5, 0.5, 0], ["Pt", "1d", 0.5, 0.5, 0.5], ["Pt", "2h", 0.5, 0.5, 0.251], ["Pt", "4i", 0, 0.5, 0.1253], ["Pt", "4i", 0, 0.5, 0.3761], ["Zn", "1b", 0, 0, 0.5], ["Zn", "2g", 0, 0, 0.2556]], "relaxed_in": "r²SCAN", "starting_structure": "a guess, made by putting other elements into another crystal's structure, and relaxing or resizing it with learned potentials"}, "ground_state": {"method": "r²SCAN", "program": "dft", "energy_above_hull_meV_per_atom": 2, "magnetic_order": "none"}, "notes_on_the_results": {"notes": ["The free electrons' plasma energy is 4.15 eV (4.5 across c and 3.3 along c). The plasmon is given for light polarised across c, where the crystal conducts best. That polarisation's ε₁ first rises through zero at 1.10 eV, but with an ε₂ of 40 that is too damped to count as a plasmon. That polarisation has no plasmon up to 24 eV.", "For light polarised across c, the ε₂ of the transitions between bands is already over 1 at 0.3 eV, the lowest energy that is looked at, so no onset is given.", "The absorption of a small sphere of it in water has no strong, clear peak between 0.5 and 5 eV, but rises to 87 μm² per μm³ by 5 eV. The sphere's plasmon needs ε₁ near −3.5 and a small ε₂.", "From 7.43 eV to 7.72 eV, ε₁ is negative for one polarisation and positive for another, and that is the widest of several such stretches. But to count as hyperbolic it has to be larger in size than ε₂ in both, and no such range is 0.05 eV wide. Within that stretch it comes nearest at 7.61 eV, where ε is 0.17 + 5.0i across c and −0.17 + 5.1i along c."]}, "run_times": {"this_property": ["r²SCAN single point with independent-particle optics (16 atoms, 256 k-points, 128-point k-mesh for the optics, 273 bands, k·p interpolation between the k-points): 2.4 min on 4 vCPUs (AMD EPYC)."]}}